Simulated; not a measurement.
{"formula": "Zr2Cu5Zn5", "space_group": "Pmmm", "property": "plasma frequency and Fermi velocity", "method": {"name": "r²SCAN", "program": "The DFT code and BoltzTraP2 26.3.1", "known_error": "In our tests on 28 metals, its plasma frequencies missed the measured ones by 13% in the median and were mostly too high, most of all in the magnets Fe and FeSn, at 1.7 and 2.6 times the measured."}, "notes": ["BoltzTraP2 interpolated the bands from 3696 irreducible k-points. The sums over the Fermi surface are at 300 K, without spin–orbit coupling. The plasma frequency is Drude's, unscreened. All electrons are taken to have one mean free path λ, which isn't calculated. Correlations that make electrons heavier are left out."], "structure": {"cell": {"a": 4.115, "b": 4.93, "c": 8.479}, "sites": [["Zr", "1a", 0, 0, 0], ["Zr", "1g", 0, 0.5, 0.5], ["Cu", "1d", 0.5, 0, 0.5], ["Cu", "2q", 0, 0, 0.3356], ["Cu", "2r", 0, 0.5, 0.1663], ["Zn", "1f", 0.5, 0.5, 0], ["Zn", "4v", 0.5, 0.25, 0.2549]], "relaxed_in": "r²SCAN", "starting_structure": "a calculated one from the Alexandria database"}, "values": {"plasma_frequency_eV": 4.21, "rms_fermi_velocity_1e5_m_per_s": 5.42, "resistivity_times_mean_free_path_1e-16_ohm_m2": 15.9, "lowest_plasma_frequency_eV": 3.55, "highest_plasma_frequency_eV": 5.02, "resistivity_times_mean_free_path_along_best_axis_1e-16_ohm_m2": 11.6, "resistivity_times_mean_free_path_along_worst_axis_1e-16_ohm_m2": 21.2}, "ground_state": {"method": "r²SCAN", "program": "dft", "energy_above_hull_meV_per_atom": 4, "magnetic_order": "none"}, "notes_on_the_results": {"notes": ["The plasma frequency is 5.02 eV along a, 3.94 along b and 3.55 along c, with a root mean square of 4.21. On their own k-mesh, these sums have 0.33 states per eV and atom at the Fermi level.", "The resistivity times λ is 11.6 × 10⁻¹⁶ Ω m² along a, 17.9 along b and 21.2 along c, with a harmonic mean of 15.9."]}, "run_times": {"this_property": ["r²SCAN single point with band energies, 13 runs (12 atoms, 252 k-points): from 11 s (bands at 90 k-points) to 31 s (bands at 924 k-points) on 16 vCPUs (AMD EPYC), summing to 5.1 min.", "BoltzTraP2, band interpolation and Boltzmann transport, 4 runs (12 atoms, 8 bands): from 7 s (90 irreducible k-points) to 18 s (1,368 irreducible k-points) on 4 vCPUs (AMD EPYC), summing to 44 s.", "BoltzTraP2, band interpolation and Boltzmann transport (12 atoms, 7 bands, 3,696 irreducible k-points): 45 s on 32 vCPUs (Intel Xeon).", "Together these used 1.8 vCPU-hours."]}}